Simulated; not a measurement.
{"formula": "BaAg2S2", "space_group": "P-3m1", "property": "point defect", "of": {"defect": "Cl on S's site"}, "method": {"name": "HSE06 supercell at one k-point, with the atoms held where r²SCAN left them after a search in PBEsol, and corrected for its size", "program": "VASP 6.6.1, with our DFT code for the band gap and the permittivities, and pydefect 0.10.1 for the correction"}, "notes": ["Charges from +1 to −1 were calculated, in a supercell of 50 atoms whose images lie 10.5 Å apart. There, at one mean-value k-point, away from Γ, VASP relaxed eleven defect structures with PBEsol, and then, with r²SCAN, the best at each charge that the defect held. A relaxation stops, often at its first step in the second functional, once it is predicted to gain under 4 meV more in the first or 8 meV in the second, and that gain is counted. One that runs out of steps may have up to 50 meV left. The size correction (after Kumagai and Oba) uses a static permittivity of 13.4 to 15.9 by axis.", "Only the nearest neighbours are listed, so longer bonds may be left out.", "A shallow level's depth isn't the hybrid's own, since the model takes its mass and permittivity from the study in r²SCAN.", "The remaining notes are on the crystal's structure and ground state.", "A real form can lie above another if it is made at high pressure or temperature. DFT can also misrank two forms, as r²SCAN puts rutile above anatase, and hcp Co above bcc.", "r²SCAN puts Cu's and Ag's filled d levels too high, so such a compound's gap is typically 0.6 to 1.1 eV too narrow, and can close."], "caution": "Some of these results are doubtful; see the notes after them.", "structure": {"cell": {"a": 4.385, "c": 7.241}, "sites": [["Ag", "2d", "1/3", "2/3", 0.3764], ["Ba", "1a", 0, 0, 0], ["S", "2d", "1/3", "2/3", 0.7441]], "relaxed_in": "r²SCAN", "starting_structure": "a measured one from the Crystallography Open Database"}, "values": {"host_band_gap_eV": 1.97, "stable_charges": [1, 0], "transition_levels": [{"charges": "+1/0", "above_valence_band_eV": 1.95, "below_conduction_band_eV": 0.01, "kind": "shallow donor"}]}, "ground_state": {"method": "r²SCAN", "program": "our DFT code", "energy_above_hull_meV_per_atom": 26, "magnetic_order": "none"}, "notes_on_the_results": {"notes": ["VASP then ran HSE06 on two of the defect's structures and on the perfect cell, with the atoms held. Those are the states that were stable in r²SCAN or might become so, and the hybrid hasn't tested any other charge. The valence-band top is the perfect cell's highest level, moved by r²SCAN's step from its k-point to the true top, and the gap of 2.0 eV is HSE06's by our DFT code.", "As the Fermi level rises through the gap, the defect's charge goes from +1 to 0. (+1/0) is shallow: no deeper state of its electron was found, and a hydrogen-like model with a calculated band mass of 0.22 free-electron masses binds it by roughly 0.013 eV. No negative state was found to be stable in the gap.", "Counting from the valence-band top, the study from r²SCAN's energies, in the same gap, has (+1/0) shallow, about 0.013 eV from the conduction-band bottom by a hydrogen-like model.", "At a charge of +1, it has 4 Ag at 2.85 to 3.47 Å and 3 Ba at 3.12 to 3.15 Å, where S had 4 Ag at 2.67 Å and 3 Ba at 3.14 Å, and 3 Ag atoms have moved 0.7 Å away from the defect's site.", "In HSE06 some of the charge is in a band at a charge of 0, so that state is left out.", "At a charge of 0 at least one starting structure didn't settle, or rearranged the whole cell, and is left out. At a charge of −1 the extra electrons spread widely from each of the search's usual starting structures that settled in PBEsol, whose conduction band lies too low. So four distorted starting structures were relaxed again at a k-point where that band lies 0.68 eV higher. The lowest structure that kept those electrons localised was relaxed in r²SCAN at the usual k-point, and kept them there too.", "These further numbers aren't settled. A state at a charge of 0 isn't counted, since some of the charge is in a band. If it is counted, then by HSE06's own states, at +1 and 0, (+1/0) lies 0.55 eV inside the conduction band. The energy of so spread an electron depends on the cell. At its one k-point, the perfect crystal's lowest empty level lies 0.76 eV above the conduction-band bottom, and the electron gains up to 0.11 eV by exchange with itself.", "The remaining notes are on the crystal's structure and ground state.", "The crystal lies 26 meV per atom above another structure of this formula, one from our own calculations in space group R-3."], "on_the_method": {"known_error": "Twenty donors' levels were 0.13 eV from measured ones on average, but the eight deeper than 0.1 eV were 0.3 off and the worst 1.2."}}, "run_times": {"this_property": ["Our DFT code, r²SCAN single point (5 atoms, 108 k-points): 7 s on 4 vCPUs (Intel Xeon).", "Our DFT code, HSE06 single point (5 atoms, 144 k-points): 25 s on 16 vCPUs (Intel Xeon).", "Our DFT code, r²SCAN single point with band energies (5 atoms, 196 k-points, bands at 4 k-points): 9 s on 4 vCPUs (Intel Xeon).", "Our DFT code, r²SCAN DFPT Γ-point phonons, permittivity and Born charges with their ground state (5 atoms, 240 k-points, further k-points of its own for the field's response): 23 s on 16 vCPUs (AMD EPYC).", "pydefect, finite-size charge corrections, 12 runs: 2 to 3 s each on 4 vCPUs, summing to 28 s.", "Its runs, timed or not, include those on the perfect crystal, and the semilocal search for the defect's structures."]}}